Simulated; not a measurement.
{"formula": "Hg2OsF8", "space_group": "P-1", "property": "orbital make-up of the electronic states", "method": {"name": "r²SCAN, with Löwdin's projections of the states", "program": "our DFT code", "known_error": "In our tests on 61 crystals, our DFT code and VASP agreed within 0.05 eV on a centre and 1 point on a share nine times in ten, but another choice of orbitals often changes a share by 10 to 60% of itself, and typically moves a centre by 0.1 eV, or by 0.3 for an early metal's d and 0.7 for a metal's p."}, "notes": ["Our DFT code projects the states on free atoms' orbitals, made orthogonal by Löwdin's method, and our own script averages over energy, so counts and shares are approximate.", "A shell's centre is the mean energy of the middle 80% of its filled states, over all its element's atoms, and its marks are the means around their 10% and 90% points. Its count includes its share of the bonds, so a formally empty shell has one too.", "What a shell has below the lowest energy that is counted, as in the 2s bands of N, O and F, is left out, so its count can be short.", "Energies are from the valence-band top, and states are counted down to −12 eV, or −17 for Hg 5d. A shell may have gaps between its marks, so its centre is a mean and needn't be a level. Weight in a distant band can pull a mark far out, and the centre too.", "The shares of the highest filled and the lowest empty state are means over any states that are degenerate with them. Those within 0.3 eV can differ, since a flatter band nearby can outweigh that state.", "These states are calculated without spin–orbit coupling, which would split Hg 5d and Os 5d.", "The remaining notes are on the crystal's structure and ground state.", "The magnetic orders were compared without spin–orbit coupling, which is strong on Os, and can change which is lowest.", "r²SCAN can choose the wrong magnetic order, or give one to a crystal that really has none."], "caution": "Some of these results are doubtful; see the notes after them.", "structure": {"cell": {"a": 4.536, "b": 5.797, "c": 6.624, "alpha": 72.04, "beta": 83.4, "gamma": 77.36}, "sites": [["Hg", "2i", 0.1877, 0.6382, 0.6449], ["Os", "1a", 0, 0, 0], ["F", "2i", 0.1036, 0.986, 0.2843], ["F", "2i", 0.251, 0.6946, 0.9644], ["F", "2i", 0.2953, 0.1905, 0.8654], ["F", "2i", 0.288, 0.4115, 0.4122]], "relaxed_in": "r²SCAN", "starting_structure": "a calculated one from the Alexandria database"}, "values": {"filled_shells": {"Hg 5d": {"electrons_per_atom": 9.9, "centre_eV": -5.83, "lower_mark_eV": -7.3, "upper_mark_eV": -3.6}, "Os 5d": {"electrons_per_atom": 5.3, "centre_eV": -3.89, "lower_mark_eV": -7.9, "upper_mark_eV": -0.3}, "F 2p": {"electrons_per_atom": 5.6, "centre_eV": -5.17, "lower_mark_eV": -7.5, "upper_mark_eV": -3.3}}, "shares_within_0.3_eV_of_the_valence_band_top_percent": {"Os 5d": 67, "F 2p": 17, "Hg 5d": 1, "the rest": 15}, "shares_within_0.3_eV_of_the_conduction_band_bottom_percent": {"F 2p": 19, "Os 5d": 19, "Hg 5d": 1, "the rest": 61}, "shares_of_the_highest_filled_state_percent": {"Os 5d": 72, "F 2p": 18, "Hg 5d": 1, "the rest": 9}, "shares_of_the_lowest_empty_state_percent": {"Os 5d": 18, "F 2p": 17, "Hg 5d": 2, "the rest": 63}}, "ground_state": {"method": "r²SCAN", "program": "our DFT code", "energy_above_hull_meV_per_atom": 26, "magnetic_order": "antiferromagnetic"}, "notes_on_the_results": {"notes": ["The rest of the states lies in shells that aren't named, such as most elements' outer s, or in no orbital, as between the atoms. At the conduction-band bottom it is so large that the named shells are a poor description. Most metals' empty p shells aren't projected on, so their neighbours' counts and shares take in part of that weight.", "The remaining notes are on the crystal's structure and ground state.", "Without a U, the gap in r²SCAN of a compound with moments on an open d shell can be several times too narrow.", "By the formula's charges, its Os has four 5d electrons, and in an octahedron spin–orbit coupling usually leaves such an ion with no moment (J = 0). So the real crystal may well have no moments on Os, and no order of them. In our tests K₂OsBr₆ and Ba₂YIrO₆ kept their moments even with the coupling, though both are really non-magnetic (Warzanowski et al., doi:10.1103/PhysRevB.108.125120, 2023; and Hammerath et al., arXiv:1707.06027, 2017)."]}, "run_times": {"this_property": ["Our DFT code, r²SCAN single point with density of states (22 atoms, 120 k-points, 630-point k-mesh for the density of states, spin-polarised): 2.2 min on 16 vCPUs (Intel Xeon)."]}}